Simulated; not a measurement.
{"formula": "Ni5SnTe2", "space_group": "I4/mmm", "property": "band gap", "method": {"name": "HSE06, without phonons or spin–orbit coupling", "program": "dft", "known_error": "In our tests HSE06 left no gap in two magnets that are measured to have one of about 1 eV or more."}, "notes": ["The calculation keeps the crystal's symmetry, so it could miss a gap that needs orbitals or charges to order, or atoms to pair."], "caution": "The crystal's structure or ground state is in some doubt; see the notes after the results.", "structure": {"cell": {"a": 3.725, "c": 19.387}, "sites": [["Ni", "2a", 0, 0, 0], ["Ni", "8g", 0, 0.5, 0.0928], ["Sn", "2b", 0, 0, 0.5], ["Te", "4e", 0, 0, 0.1773]], "relaxed_in": "r²SCAN+rVV10", "starting_structure": "a calculated one from the Alexandria database"}, "values": {"band_gap_eV": 0.0, "sizes_of_the_largest_moments_within_atomic_spheres_μB": {"Ni": 0.52}}, "ground_state": {"method": "r²SCAN+rVV10", "program": "dft", "energy_above_hull_meV_per_atom": 0, "band_gap_eV": 0.0, "band_gap_with_spin_orbit_eV": 0.0, "magnetic_order": "antiferromagnetic", "kind_of_order_is_decided_in_this_method": false}, "notes_on_the_results": {"notes": ["The remaining notes are on the crystal's structure and ground state.", "The magnetic order is undecided, since the lowest states are too close to rank with confidence. Only some starts reach its moments, and DFT often gives such a metal moments that the real one lacks, so this one's may not be real."]}, "run_times": {"this_property": ["HSE06 single point with band energies (8 atoms, 147 k-points, bands at 9 k-points, spin-polarised): 21 min on 16 vCPUs (AMD EPYC).", "PBEsol+U single point (8 atoms, 25 k-points, spin-polarised): 9 s on 4 vCPUs (AMD EPYC).", "HSE06 single point (8 atoms, 147 k-points, spin-polarised): 14 min on 16 vCPUs (AMD EPYC).", "Together these used 9.4 vCPU-hours."]}}